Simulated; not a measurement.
{"formula": "Ca2AlMoO6", "space_group": "P2_1/c", "property": "dielectric response", "method": {"name": "r²SCAN+U (U = 2.7 eV on Mo) finite displacements for the vibrations and the Born charges, by forces and Berry phases, and HSE06 perturbation theory for the electronic permittivity, at 0 K, in its magnetic order", "program": "dft", "known_error": "In our tests of this method on magnetic insulators in which HSE06 gave a value, most of them with a U, the electronic permittivity was typically 5% from the measured one (12 crystals, whose mean errors reached 10%), and the static one typically 7% (15, many measured at room temperature, whose mean errors reached 21%), but no tested crystal had a moment on a 4d or 5d metal."}, "notes": ["Perturbation theory here doesn't take r²SCAN with spin, so the electronic permittivity is HSE06's, on the same structure.", "The indices and the reflectance, at normal incidence, hold well below the gap and above the vibrations, and the polarisability is by Clausius and Mossotti's relation. A single permittivity is a mean over directions, and the single index and the reflectance follow from the mean electronic permittivity. The principal indices are listed lowest first, and the birefringence is their spread.", "Tensors have x along a and y in the plane of a and b, and a Born tensor is that of the atom at its site's listed position, with a row for each direction of the field. An element's sites are numbered in the structure's order.", "The listed frequencies are harmonic, at Γ and transverse, with each degenerate set given once. Stability away from Γ wasn't calculated.", "The remaining notes are on the crystal's structure and ground state.", "The gap in r²SCAN+U may be too narrow, but a U on Mo or W can also open a gap in a crystal that is really a metal.", "r²SCAN+U can choose the wrong magnetic order, or give one to a crystal that really has none.", "A U can give moments to a compound with one d electron that really has none, as it does the metal SrVO₃, and VO₂, whose ions really pair."], "caution": "Some of these results are doubtful; see the notes after them.", "structure": {"cell": {"a": 5.328, "b": 5.372, "c": 9.264, "beta": 124.63}, "sites": [["Ca", "4e", 0.2402, 0.0378, 0.7467], ["Al", "2a", 0, 0, 0], ["Mo", "2d", 0.5, 0, 0.5], ["O", "4e", 0.1635, 0.2191, 0.4603], ["O", "4e", 0.2566, 0.7148, 0.4651], ["O", "4e", 0.3144, 0.0164, 0.2427]], "relaxed_in": "r²SCAN+U (U = 2.7 eV on Mo)", "starting_structure": "a calculated one from the Alexandria database"}, "values": {"static_permittivity": 22.9, "electronic_permittivity": 4.54, "ionic_permittivity": 18.4, "refractive_index": 2.13, "principal_refractive_indices": [2.119, 2.127, 2.149], "birefringence": 0.03, "reflectance_below_the_gap": 0.131, "electronic_polarisability_Å3_per_formula_unit": 14.1, "static_permittivity_tensor": [[23.5, 0, 0.3], [0, 25.0, 0], [0.3, 0, 20.4]], "electronic_permittivity_tensor": [[4.54, 0, 0.06], [0, 4.52, 0], [0.06, 0, 4.57]], "born_charges_e": [{"site": "Ca", "mean": 2.48, "tensor": [[2.51, 0.02, 0.12], [0.24, 2.49, 0.09], [-0.07, 0.15, 2.43]]}, {"site": "Al", "mean": 4.08, "tensor": [[4.06, 0.16, -0.44], [-0.47, 4.17, 0.01], [0.47, 0.06, 4.02]]}, {"site": "Mo", "mean": 6.02, "tensor": [[6.0, 0.84, 0.37], [0.54, 6.3, 0.25], [0.12, -0.15, 5.75]]}, {"site": "O1", "mean": -2.47, "tensor": [[-3.06, 0.83, -0.17], [0.85, -2.56, 0.11], [-0.32, 0.08, -1.8]]}, {"site": "O2", "mean": -2.59, "tensor": [[-2.61, -1.15, -0.27], [-1.09, -3.34, -0.38], [-0.2, -0.2, -1.83]]}, {"site": "O3", "mean": -2.46, "tensor": [[-1.87, -0.02, 0.35], [0.09, -1.83, -0.03], [0.29, 0.21, -3.68]]}], "infrared_active_frequencies_cm-1": [132, 142, 152, 180, 193, 207, 211, 221, 228, 276, 289, 290, 297, 303, 326, 334, 339, 346, 360, 379, 386, 413, 427, 450, 491, 494, 526, 620, 629, 632, 636, 647, 649], "permittivity_that_each_adds": [0.01, 0.5, 0.23, 1.21, 1.13, 0.87, 0.99, 1.53, 0.66, 1.36, 2.47, 0.05, 0.89, 0.43, 0.06, 1.97, 0.06, 0.41, 1.13, 0.38, 0.0, 0.33, 0.13, 0.43, 0.04, 0.04, 0.0, 0.28, 0.3, 0.13, 0.01, 0.27, 0.1], "other_optical_frequencies_cm-1": [148, 163, 168, 177, 195, 208, 223, 249, 254, 276, 316, 347, 348, 365, 439, 450, 463, 484, 562, 562, 581, 725, 796, 826], "highest_polar_longitudinal_frequency_cm-1": 809}, "ground_state": {"method": "r²SCAN+U", "program": "dft", "energy_above_hull_meV_per_atom": 8, "magnetic_order": "ferromagnetic"}, "notes_on_the_results": {"notes": ["Of the 18.4 that the ions add to the mean permittivity, 2.47 comes from the vibration at 289 cm⁻¹ (kinetic energy 58% O, 21% Mo and 16% Al), 1.97 from that at 334 cm⁻¹ (49% O, 35% Mo and 13% Al) and 1.53 from that at 221 cm⁻¹ (59% Ca and 30% O). The lowest vibration that adds 0.1 or more is at 142 cm⁻¹ (48% Mo and 42% Ca), and adds 0.50. The polar vibrations' mean frequency, weighted by what each adds and taken over inverse squares, is 250 cm⁻¹.", "The lowest optical vibration's kinetic energy is 46% Mo, 32% Ca and 20% O, and the highest one's 100% O.", "Where the gap without exact exchange is narrow or closed, as it is here, HSE06's electronic permittivity can be far off.", "The structure's symmetry forbids piezoelectricity.", "For comparison, the crystal was relaxed again and calculated wholly in PBEsol, with a U of 4.38 eV on Mo. Its volume there is 0.7% smaller. Its gap on the k-mesh is then 1.10 eV. That gives a mean electronic permittivity of 5.39 and a static one of 23.6, with the lowest vibration at 128 cm⁻¹. That relaxation, and any run in PBEsol with phonons or Berry phases, count in this record's times, but not in its values."]}, "run_times": {"this_property": ["r²SCAN+U finite-difference Γ-point phonons with their ground state (20 atoms, 96 k-points, spin-polarised): 4.7 min on 16 vCPUs (AMD EPYC).", "r²SCAN+U single point with Berry-phase polarisation, 31 runs (20 atoms, 245 k-points, spin-polarised): 12 s to 1.9 min each on 16 vCPUs, summing to 34 min.", "HSE06 single point (20 atoms, 36 k-points, spin-polarised): 2.3 min on 16 vCPUs (AMD EPYC).", "HSE06 DFPT permittivity and Born charges with their ground state (20 atoms, 36 k-points, further k-points of its own for the field's response, spin-polarised): 7.9 min on 32 vCPUs (Intel Xeon).", "PBEsol+U single point, 4 runs (20 atoms, spin-polarised): from 8 s (24 k-points, light settings) to 19 s (48 k-points) on 4 vCPUs (AMD EPYC), summing to 52 s.", "PBEsol+U single point (20 atoms, 200 k-points, spin-polarised): 16 s on 16 vCPUs (AMD EPYC).", "PBEsol+U search for the lowest filling of the orbitals, 2 runs (20 atoms, 12 k-points, spin-polarised, light settings): 11 s to 1.8 min each on 4 vCPUs (AMD EPYC).", "PBEsol+U relaxation (20 atoms, 48 k-points, spin-polarised, 7 steps): 13 s on 16 vCPUs (AMD EPYC).", "PBEsol+U single point with band energies, 3 runs (20 atoms, 200 k-points, spin-polarised): from 16 s (bands at 40 k-points) to 25 s (bands at 98 k-points) on 16 vCPUs (AMD EPYC), summing to 58 s.", "PBEsol+U DFPT Γ-point phonons, permittivity and Born charges with their ground state (20 atoms, 96 k-points, further k-points of its own for the field's response, spin-polarised): 6.5 min on 16 vCPUs (Intel Xeon).", "Together these used 18 vCPU-hours."]}}